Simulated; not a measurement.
{"title": "A matched pair for the selective deposition of Mo: MoCl₅, with CF₃COOH as the inhibitor, on Mo(110) and on Si₃N₄", "precursor": "MoCl₅ [molybdenum pentachloride]", "inhibitor": "CF₃COOH [trifluoroacetic acid]", "co-reactant": "H₂ [hydrogen]", "series": ["Selective deposition: MoCl₅ [molybdenum pentachloride], after each inhibitor, on two surfaces. The first is bare Mo(110), and the second is amorphous Si₃N₄ with 4.3 NH₂ and 4.3 NH per nm²"], "method": "Plane-wave PAW DFT, on periodic slabs. Learned potentials quenched any glass and proposed the poses and paths, and r²SCAN+rVV10 refined the lowest, so it gives the structures, bond lengths and charges. The other functionals' energies are single points on those structures, with hybrids only where the slab has a gap. A lower pose or path may exist, and only a few sorts of first reaction were searched. On a layer those were up to three sorts at what is left of the surface, and one attack on the inhibitor.", "known_errors": "Such calculations failed our test of whether they predict a measured selectivity. A kinetic rule, which we fixed beforehand, turned their energies into a call of growth on one surface, on the other, or with no selectivity. It was right for 22 of 50 published cases (44%), where always saying “no selectivity” is right for 25. Of the 25 selective cases it got 6 and had 3 backwards, and it called 9 of the other 25 selective. Where all the functionals agreed it was right for 19 of 38. On 24 further cases it got 11, as does that same guess. This tests the slabs, the energies and that rule together, and says nothing of any one energy's accuracy. The simpler comparisons of rates that are given here weren't tested themselves, and neither they nor the methods' agreement should be read as a forecast of whether or where a film grows. Each surface is one small, ideal patch, which is taken to stay as it is. A rate is that of the most reactive site that was found, however scarce, so a face with few such sites can seem as reactive as one with many. Steps, grain boundaries, dirt, later reactions, the precursor's decomposition in the gas and the growth of nuclei are left out, so a ratio of first steps' rates isn't a film's selectivity. This method's transition states missed our check against measurements: r²SCAN+rVV10 put 18 of 19, mostly of small molecules on silicon and metals, lower against the gas than experiments do, and was off by 0.38 eV on average (76% of their mean size, or 3.7 decades in a rate at 250 °C), and rev-vdW-DF2 by 0.30 eV (59%). A second check judged r²SCAN+rVV10's mean errors by pass marks that we fixed beforehand. Its measurements are mostly of small molecules, and its desorptions mostly of weakly bound ones, near 200 K. The 55 free-energy barriers to desorption from metals were 22% off, mostly too high, which passes, but is no better than guessing one value for all (rev-vdW-DF2 was 30% off, mostly too low, and misses). Without Au and Ag r²SCAN+rVV10's error is 32%, which would miss. The 31 on bare oxides and graphite were 18% off, which passes (rev-vdW-DF2 was 29% off, and misses). The 20 prefactors of desorption were 1.5 decades off, mostly too high, which only just passes, but is no better than guessing one value for all. The 16 free-energy barriers to a first reaction on metals were 26% off, mostly too low, which misses (rev-vdW-DF2 was 26% off, mostly too low, and misses). The 14 free-energy barriers to a layer's decomposition on metals were 51% off, mostly too high, which misses, and is no better than guessing one value for all (rev-vdW-DF2 was 50% off, and misses). The worst was four times too high, in a perfect layer that left its fragments no free site, and 3 more layers gave no value. The 10 chances that a precursor reacts at a collision were 4.2 decades off, too high in 8, which misses, and is no better than guessing one value for all (rev-vdW-DF2 was 4.0 decades off, too high in 8, and misses). About half of those references are our estimates from the dose that saturates a face, whereas the calculation is for its best site. The 12 chances that H₂ or CH₄ reacts at a collision with a metal were 1.6 decades off, too high in 12, which passes (rev-vdW-DF2 was 1.0 decades off, too high in 10, and passes). The 43 full layers' densities were 27% off, which misses. On metals the outcome was right for 42 of 43 molecules that react on heating, and 18 of 27 that leave whole, which misses. Another 5 of its slowest cases hadn't ended. No rate was checked for a precursor of Mo, Ru or Hf, on a native oxide, or for any precursor on a layer. The Si₃N₄ slab isn't in its lowest form. The values here count from the slab as it was prepared, unless they say otherwise.", "definitions": "Energies are electronic ones, in eV, with no zero-point term. A binding energy, a top and a reaction energy count from the surface and the molecule apart, and are negative where they lie lower. A reaction's top is its highest saddle, or what stands in for one, and its products may lie higher still. Its barrier is that top above the whole molecule's bound state, as it's given. No barrier was searched between that state and the gas or a path's start, so the desorption barrier is taken as the binding's size. A reaction's values are those of the site where its path was followed, and its product may lie lower at another. A table of the fastest reaction's rates takes each method's own fastest at each temperature. But on a layer each reaction's way in from the gas was followed too, and gives the top where it's the harder step. A layer's loss counts from the intact layer, with any co-reactant apart. It's that of one of the better-held molecules, so a weaker one may go sooner, and the last ones later. A method that has no value for it is given r²SCAN+rVV10's in the fates. Those and the uptakes are a freshly dosed layer's, before any co-reactant. A star marks what is bound to the surface, and ·H a molecule or ligand that has taken up a hydrogen.", "rates": {"about": "Rates are by transition-state theory, from each named method's energies on r²SCAN+rVV10's structures, with a value for each temperature. The spread is the range of the methods' logarithms. rev-vdW-DF2 and optB88-vdW are close kin, so their agreement shows little. Gases are ideal, with their translation, rigid rotation, symmetry number and spin. Calculated vibrations are r²SCAN+rVV10's harmonic ones, of the whole molecule and of the surface's light atoms that it engages. A small imaginary one counts as real, and any under 50 cm⁻¹ is raised to that. Vibrations from the clean face are r²SCAN+rVV10's harmonic ones for the same sort of state without the inhibitor, so they leave out any entropy that crowding takes. Estimated vibrations come from a rule of ours, which turns a gas's rigid motions into soft vibrations and is fitted to calculated ones, so their prefactors are only typical ones. On 919 calculated states, most of them outside that fit, it misses the free energy's thermal part by 12% on average (about 13-fold in a rate at 280 °C), and by far more with bulky ligands, so it's shifted to match a like calculated state where there is one. Every site is taken to cover 0.2 nm², to match the calculated one, to ignore its neighbours and to trap each molecule that strikes it while it's empty. Desorption follows from that by detailed balance. “At once” marks a constant over kT/h, about 10¹³ s⁻¹, where this theory fails and no spread is given. A reaction's rate is how fast an unreacted site is converted for good, if that were its only reaction. A product can fall back until its by-product leaves, or until a further step uses it up, which is assumed to take a second. Only the time that a site spends unreacted is counted, so a rate can exceed that step's. A reaction with no barrier, whose product lies below the bound molecule, is taken straight from the gas, with no wait as that molecule, so its rate is an upper limit. A layer's group that leaves as a molecule counts as lost only once it's in the gas. An H atom that splits off an arriving molecule on a metal is assumed not to return. The rate includes the wait for a molecule, so it can't exceed the collisions, and methods that all reach that limit may still differ on the barrier. Tunnelling, other conformers and a weakly bound molecule's free gliding are left out, so the spread isn't the whole error. These are single steps on an ideal face, and not rates of growth.", "celsius": [250, 400, 550], "pressures_Pa": {"inhibitor": 100, "co-reactant": 100}}, "surfaces": {"Mo(110)": {"is": "bare Mo(110)", "work_function_eV": {"r²SCAN+rVV10": 4.74}}, "Si₃N₄": {"is": "amorphous Si₃N₄ with 4.3 NH₂ and 4.3 NH per nm²", "note": "This is one patch of 1.2 nm² of one glass, whose sites differ from each other and from other patches'. Its top has tetrahedra that share an edge, which may be unusually reactive.", "slab's_band_edges_from_the_vacuum_eV": {"r²SCAN+rVV10": {"highest_filled": -4.53, "lowest_empty": -0.76}, "HSE06-D3(BJ)": {"highest_filled": -5.15, "lowest_empty": -0.75}}}}, "precursor_on_the_clean_surfaces": {"Mo(110)": {"cell": "1.12 nm², 64 atoms before the gas, 3×3 k-points and 510 eV", "doubts": ["Some of these results are doubtful; see the notes after them."], "whole_molecule": {"held_by": "4 bonds between its Mo and the face's Mo and 8 bonds between its Cl and the face's Mo", "shortest_distances_Å": {"its Mo to the face's Mo": 2.58, "its Cl to the face's Mo": 2.41}, "its_most_stretched_bond": "Mo–Cl, by 16%", "bader_charge_of_the_bound_molecule_e": -1.8, "binding_energy_eV": {"r²SCAN+rVV10": -6.78, "rev-vdW-DF2": -6.31, "optB88-vdW": -6.23, "spread": "0.55 eV (8%)"}, "vibrations": "calculated", "desorption": {"log10_prefactor_per_second_at_400_C": 17.4, "log10_rate_constant_per_second": {"r²SCAN+rVV10": [-46.6, -32.3, -23.3], "rev-vdW-DF2": [-42.0, -28.8, -20.4], "optB88-vdW": [-41.3, -28.2, -19.9], "spread": [5.3, 4.1, 3.4]}}}, "fastest_reaction_by_r²SCAN+rVV10_at_400_C": {"equation": "MoCl₅ → MoCl₄* + Cl*", "doubts": ["Some of these results are doubtful; see the notes after them."], "sort": "scission of its Mo–Cl bond", "bader_charge_of_the_gas's_atoms_at_its_end_e": -2.19, "reaction_energy_eV": {"r²SCAN+rVV10": -7.56, "rev-vdW-DF2": -6.98, "optB88-vdW": -6.85, "spread": "0.71 eV (9%)"}, "vibrations": "calculated", "notes_on_the_results": {"doubts": ["No barrier was found on the path to its product, so its rate is an upper limit."]}}, "notes_on_the_results": {"doubts": ["The search for poses also met a reacted state (MoCl₅ → MoCl₃* + Cl* + Cl*) at about -7.7 eV in r²SCAN+rVV10, below the bound molecule and every product on the surface that is given. No path to it is given, so the molecule may be held more firmly than these values and rates suggest."]}}, "Si₃N₄": {"cell": "1.16 nm², 105 atoms before the gas, 1×1 k-points and 510 eV", "doubts": ["Some of these results are doubtful; see the notes after them."], "whole_molecule": {"held_by": "1 bond between its Mo and the face's N and 2 hydrogen bonds between its Cl and the face's H", "shortest_distances_Å": {"its Mo to the face's N": 1.88, "its Cl to the face's H": 2.08}, "its_most_stretched_bond": "Mo–Cl, by 10%", "bader_charge_of_the_bound_molecule_e": -0.68, "binding_energy_eV": {"r²SCAN+rVV10": -2.49, "rev-vdW-DF2": -2.27, "optB88-vdW": -2.47, "HSE06-D3(BJ)": -2.83, "spread": "0.56 eV (22%)"}, "vibrations": "calculated", "desorption": {"log10_prefactor_per_second_at_400_C": 18.3, "log10_rate_constant_per_second": {"r²SCAN+rVV10": [-4.3, 0.8, 3.9], "rev-vdW-DF2": [-2.2, 2.4, 5.2], "optB88-vdW": [-4.1, 0.9, 4.1], "HSE06-D3(BJ)": [-7.5, -1.8, 1.9], "spread": [5.3, 4.2, 3.3]}}}, "fastest_reaction_by_r²SCAN+rVV10_at_400_C": {"equation": "N–H* + MoCl₅ → N–MoCl₄* + HCl", "sort": "exchange of its Cl with the face's N–H", "lengths_at_its_top_Å": {"N–H, parting": 3.25, "Mo–Cl, parting": 3.53, "Mo–N, forming": 1.92}, "vibrations": "calculated", "log10_prefactor_per_second_at_400_C": 12.4, "notes_on_the_results": {"doubts": ["At its path's end the HCl has given its proton to another atom, so its desorption energy includes its forming again."]}}, "other_reactions": [{"equation": "MoCl₅ → MoCl₅*, with new covalent bonds", "r²SCAN+rVV10": {"reaction_energy_eV": -1.59}, "notes_on_the_results": {"doubts": ["At 400 °C its product mostly falls back."]}}], "notes_on_the_results": {"doubts": ["One of the face's protons moved to, or well towards, another atom under the bound molecule. The binding includes that, and no barrier to it was searched for."]}}}, "inhibitor_on_the_clean_surfaces": {"Mo(110)": {"cell": "1.12 nm², 64 atoms before the gas, 3×3 k-points and 570 eV", "whole_molecule": {"held_by": "1 bond between its C and the face's Mo and 3 bonds between its O and the face's Mo", "shortest_distances_Å": {"its C to the face's Mo": 2.21, "its O to the face's Mo": 2.15}, "its_most_stretched_bond": "C–O, by 18%", "bader_charge_of_the_bound_molecule_e": -1.16, "binding_energy_eV": {"r²SCAN+rVV10": -2.39, "rev-vdW-DF2": -2.1, "optB88-vdW": -2.17, "spread": "0.29 eV (12%)"}, "vibrations": "calculated", "desorption": {"log10_prefactor_per_second_at_400_C": 18.2, "log10_rate_constant_per_second": {"r²SCAN+rVV10": [-4.1, 0.9, 4.0], "rev-vdW-DF2": [-1.3, 3.1, 5.8], "optB88-vdW": [-2.0, 2.5, 5.3], "spread": [2.8, 2.2, 1.8]}}}, "fastest_reaction_by_r²SCAN+rVV10_at_400_C": {"equation": "CF₃COOH → C₂OF₃* + O* + H*, in which further bonds part too", "doubts": ["Some of these results are doubtful; see the notes after them."], "sort": "scission of its O–H bond", "lengths_at_its_top_Å": {"O–H, parting": 1.26}, "bader_charge_of_the_gas's_atoms_at_its_end_e": -2.99, "barrier_eV": {"r²SCAN+rVV10": 0.65, "rev-vdW-DF2": 0.62, "optB88-vdW": 0.67, "spread": "0.05 eV (8%)"}, "top_eV": {"r²SCAN+rVV10": -1.74, "rev-vdW-DF2": -1.48}, "vibrations": "calculated", "log10_prefactor_per_second_at_400_C": 13.2, "notes_on_the_results": {"doubts": ["Bonds other than its own changed too, and the energies include that.", "Its reaction energy is that of a lower form of the product, to which no way was calculated."]}}, "log10_rate_of_the_fastest_reaction_per_site_per_second": {"r²SCAN+rVV10": [5.3, 5.3, 5.2], "rev-vdW-DF2": [5.3, 5.3, 5.2], "optB88-vdW": [5.3, 5.3, 5.2], "spread": [0.0, 0.0, 0.0]}}, "Si₃N₄": {"cell": "1.16 nm², 105 atoms before the gas, 1×1 k-points and 570 eV", "whole_molecule": {"held_by": "1 hydrogen bond between its H and the face's N and 2 hydrogen bonds between its O and the face's H", "shortest_distances_Å": {"its H to the face's N": 1.73, "its O to the face's H": 2.28}, "its_most_stretched_bond": "O–H, by 6%", "bader_charge_of_the_bound_molecule_e": -0.11, "binding_energy_eV": {"r²SCAN+rVV10": -0.96, "rev-vdW-DF2": -0.85, "optB88-vdW": -0.99, "HSE06-D3(BJ)": -0.92, "ωB97M-V": -0.92, "spread": "0.14 eV (15%)"}, "vibrations": "calculated", "desorption": {"log10_prefactor_per_second_at_400_C": 17.2, "log10_rate_constant_per_second": {"r²SCAN+rVV10": [8.8, 10.7, 11.9], "rev-vdW-DF2": [9.8, 11.5, 12.5], "optB88-vdW": [8.6, 10.5, 11.7], "HSE06-D3(BJ)": [9.2, 11.0, 12.1], "ωB97M-V": [9.2, 11.0, 12.1], "spread": [1.2, 1.0, 0.8]}}}, "fastest_reaction_by_r²SCAN+rVV10_at_400_C": {"equation": "NH₂* + CF₃COOH → O₂CCF₃* + NH₃", "sort": "condensation of its O–H with the face's N–H group", "lengths_at_its_top_Å": {"O–H, parting": 2.55, "H–N, forming": 1.01, "Si–O, forming": 1.73}, "barrier_eV": {"r²SCAN+rVV10": 0.6, "rev-vdW-DF2": 0.57, "optB88-vdW": 0.54, "HSE06-D3(BJ)": 0.64, "ωB97M-V": 0.53, "spread": "0.11 eV (18%)"}, "top_eV": {"r²SCAN+rVV10": -0.36, "rev-vdW-DF2": -0.29, "optB88-vdW": -0.45, "HSE06-D3(BJ)": -0.28, "ωB97M-V": -0.39, "spread": "0.17 eV (47%)"}, "desorption_barrier_of_the_by_product_eV": {"r²SCAN+rVV10": 0.5, "rev-vdW-DF2": 0.47, "optB88-vdW": 0.53, "HSE06-D3(BJ)": 0.51, "ωB97M-V": 0.49, "spread": "0.06 eV (12%)"}, "vibrations": "calculated", "log10_prefactor_per_second_at_400_C": 12.6}, "log10_rate_of_the_fastest_reaction_per_site_per_second": {"r²SCAN+rVV10": [2.9, 2.3, 2.0], "rev-vdW-DF2": [2.2, 1.8], "optB88-vdW": [3.7, 3.0, 2.5], "HSE06-D3(BJ)": [2.1, 1.7], "ωB97M-V": [2.5, 2.2]}, "other_reactions": [{"equation": "CF₃COOH → C₂O₂F₃* + H*", "notes_on_the_results": {"doubts": ["No barrier was found.", "At 400 °C its product mostly falls back."]}}, {"equation": "CF₃COOH → O₂CCF₃* + H*, opening one of the face's Si–N bonds", "r²SCAN+rVV10": {"top_eV": -0.96}, "notes_on_the_results": {"doubts": ["At 400 °C its product mostly falls back."]}}]}}, "inhibitor_layers": {"Mo(110)": {"form": "a layer of C₂OF₃ and O from CF₃COOH, held by C–Mo and O–Mo bonds (CF₃COOH → C₂OF₃* + O* + ½ H₂)", "doubts": ["Some of these results are doubtful; see the notes after them."], "molecules_in_the_cell": 6, "molecules_per_nm2": 3.9, "height_Å": 3.8, "bonds_to_the_face_of_its_largest_fragment": {"O–Mo": {"for_each_molecule": 2.5, "mean_Å": 2.18}, "C–Mo": {"for_each_molecule": 2.8, "mean_Å": 2.26}}, "share_of_the_face_hidden_from_above": 0.93, "widest_opening_from_above_Å": 1.3, "widest_opening_with_one_missing_Å": 2.9, "energy_of_adding_the_first_eV": {"r²SCAN+rVV10": -4.49, "rev-vdW-DF2": -4.17, "optB88-vdW": -4.26, "spread": "0.32 eV (7%)"}, "loss_by_heat": {"equation": "C₂F₃O* → CF₃* + CO*", "doubts": ["An acid's layer on a metal may also decompose by C–O or C–F scission, which wasn't searched, and so may go far sooner than this.", "Some of these results are doubtful; see the notes after them."], "top_eV": {"r²SCAN+rVV10": 1.89, "rev-vdW-DF2": 1.8, "optB88-vdW": 1.79, "spread": "0.10 eV (5%)"}, "reaction_energy_eV": {"r²SCAN+rVV10": 1.37, "rev-vdW-DF2": 1.37, "optB88-vdW": 1.33, "spread": "0.04 eV (3%)"}, "vibrations": "calculated and estimated", "log10_rate_of_crossing_its_top_per_molecule_per_second": {"r²SCAN+rVV10": [-4.8, -0.8, 1.7], "rev-vdW-DF2": [-4.0, -0.2, 2.2], "optB88-vdW": [-3.9, -0.1, 2.3], "spread": [0.9, 0.7, 0.6]}, "notes_on_the_results": {"doubts": ["By r²SCAN+rVV10 at 400 °C its product mostly falls back, so its rate of crossing is an upper limit on its decomposing by this path.", "In C₂F₃O* → CF₃* + CO* nothing was followed to the gas. Its products lie where the path ended, which may be far above their lowest places. So the molecule may decompose nearly as fast as it crosses that top."]}}, "notes_on_the_results": {"doubts": ["A lone molecule's first product reacted further as DFT relaxed it, and the layer is of what it became. In a crowded layer that might not happen."]}}, "Si₃N₄": {"form": "a layer of C₂O₂F₃ from CF₃COOH, held by O–Si bonds, in place of some of the face's NH₂ (CF₃COOH + NH₂* → C₂O₂F₃* + NH₃)", "molecules_in_the_cell": 4, "molecules_per_nm2": 3.4, "bonds_to_the_face": {"O–Si": {"for_each_molecule": 1.0, "mean_Å": 1.7}}, "hydrogen_bonds": {"the face's N–H to its O": {"for_each_molecule": 0.8, "mean_Å": 2.25}}, "share_of_the_face_hidden_from_above": 0.69, "widest_opening_from_above_Å": 2.9, "widest_opening_with_one_missing_Å": 5.1, "face's_protons_left_in_the_cell": {"N–H": 7}, "energy_of_adding_the_first_eV": {"r²SCAN+rVV10": -0.97, "rev-vdW-DF2": -0.9, "optB88-vdW": -1.02, "HSE06-D3(BJ)": -0.91, "ωB97M-V": -0.99, "spread": "0.12 eV (12%)"}, "loss_by_heat": {"equation": "C₂F₃O₂* + H* → CHF₃ + CO₂*", "doubts": ["Some of these results are doubtful; see the notes after them."], "top_eV": {"r²SCAN+rVV10": 2.97, "rev-vdW-DF2": 2.76, "optB88-vdW": 2.75, "HSE06-D3(BJ)": 3.11, "ωB97M-V": 3.15, "spread": "0.40 eV (13%)"}, "reaction_energy_with_the_by_product_in_the_gas_eV": {"r²SCAN+rVV10": 0.17, "rev-vdW-DF2": 0.04, "optB88-vdW": 0.15, "HSE06-D3(BJ)": 0.0, "ωB97M-V": 0.18, "spread": "0.18 eV (106%)"}, "vibrations": "calculated", "log10_rate_per_molecule_per_second": {"r²SCAN+rVV10": [-14.0, -7.8, -3.9], "rev-vdW-DF2": [-12.0, -6.3, -2.6], "optB88-vdW": [-11.9, -6.2, -2.6], "HSE06-D3(BJ)": [-15.3, -8.9, -4.7], "ωB97M-V": [-15.8, -9.2, -5.0], "spread": [3.9, 3.0, 2.4]}, "notes_on_the_results": {"doubts": ["The layer is crowded, in that its weakest molecule gains 0.5 eV less than a lone one in r²SCAN+rVV10. Any one molecule's loss can relieve that, so a fast loss may only thin the layer."]}}, "loss_by_H₂": {"equation": "C₂F₃O₂* + H₂ → CF₃COOH + H*", "doubts": ["Some of these results are doubtful; see the notes after them."], "top_eV": {"r²SCAN+rVV10": 1.89, "rev-vdW-DF2": 1.8, "optB88-vdW": 1.85, "HSE06-D3(BJ)": 1.88, "ωB97M-V": 2.1, "spread": "0.30 eV (16%)"}, "reaction_energy_with_the_by_product_in_the_gas_eV": {"r²SCAN+rVV10": 1.17, "rev-vdW-DF2": 0.99, "optB88-vdW": 1.16, "HSE06-D3(BJ)": 0.94, "ωB97M-V": 1.16, "spread": "0.23 eV (20%)"}, "vibrations": "calculated", "log10_rate_per_molecule_per_second": {"r²SCAN+rVV10": [-15.3, -11.2, -8.5], "rev-vdW-DF2": [-14.5, -10.5, -8.0], "optB88-vdW": [-15.0, -10.9, -8.3], "HSE06-D3(BJ)": [-15.2, -11.1, -8.4], "ωB97M-V": [-17.4, -12.8, -9.8], "spread": [2.9, 2.3, 1.8]}, "notes_on_the_results": {"doubts": ["The layer is crowded, in that its weakest molecule gains 0.5 eV less than a lone one in r²SCAN+rVV10. Any one molecule's loss can relieve that, so a fast loss may only thin the layer."]}}}}, "precursor_on_a_full_layer": {"Mo(110)": {"note": "These take the layer as given, though r²SCAN+rVV10 doesn't show it to stay at 550 °C.", "cell": "1.54 nm², with 130 atoms in the slab and its layer, 2×2 k-points and a cutoff of 570 eV", "whole_molecule": {"held_by": "no bond or hydrogen bond, going by distances", "shortest_distances_Å": {"its Cl to an inhibitor's O": 3.07}, "height_of_its_Mo_above_the_undisturbed_layer's_highest_heavy_atom_Å": 1.3, "bader_charge_of_the_bound_molecule_e": 0.01, "binding_energy_eV": {"r²SCAN+rVV10": -0.72, "rev-vdW-DF2": -0.56, "optB88-vdW": -0.83, "spread": "0.27 eV (37%)"}, "vibrations": "estimated", "desorption": {"log10_prefactor_per_second_at_400_C": 16.8, "log10_rate_constant_per_second": {"r²SCAN+rVV10": [11.3, 12.6, "at once"], "rev-vdW-DF2": [12.8, "at once", "at once"], "optB88-vdW": [10.2, 11.7, 12.7], "spread": [2.6, null, null]}}}, "fastest_reaction_by_r²SCAN+rVV10_at_400_C": {"equation": "[O]* + MoCl₅ → Cl* + [O]MoCl₄, where the inhibitor's group is in square brackets", "doubts": ["Some of these results are doubtful; see the notes after them."], "sort": "an attack at the O that anchors the inhibitor, with a ligand going to the face's Mo", "lengths_at_its_top_Å": {"Mo–Cl, parting": 3.56, "Mo–O, forming": 1.7}, "barrier_eV": {"r²SCAN+rVV10": 0.69, "rev-vdW-DF2": 0.57, "optB88-vdW": 0.58, "spread": "0.12 eV (17%)"}, "top_eV": {"r²SCAN+rVV10": -0.03, "rev-vdW-DF2": 0.01, "optB88-vdW": -0.24, "spread": "0.25 eV"}, "reaction_energy_with_the_by_product_in_the_gas_eV": {"r²SCAN+rVV10": -0.25, "rev-vdW-DF2": -0.4, "optB88-vdW": -0.36, "spread": "0.15 eV (60%)"}, "vibrations": "estimated", "log10_prefactor_per_second_at_400_C": 12.0, "notes_on_the_results": {"doubts": ["The surface without what leaves was built afresh from the undisturbed layer, which gave a lower form than the search's own. No path to that form was searched."]}}, "log10_rate_of_the_fastest_reaction_per_site_per_second": {"r²SCAN+rVV10": [-2.3, -2.0, -1.8], "rev-vdW-DF2": [-2.7, -2.3, -2.1], "optB88-vdW": [-0.2, -0.4, -0.5], "spread": [2.5, 1.9]}}, "Si₃N₄": {"cell": "1.16 nm², with 121 atoms in the slab and its layer, 1×1 k-points and a cutoff of 570 eV", "not_searched": ["The clean face's reaction MoCl₅ → MoCl₅*, with new covalent bonds wasn't searched here."], "whole_molecule": {"held_by": "no bond or hydrogen bond, going by distances", "shortest_distances_Å": {"its Cl to the face's H": 2.67}, "height_of_its_Mo_above_the_undisturbed_layer's_highest_heavy_atom_Å": -0.2, "bader_charge_of_the_bound_molecule_e": 0.04, "binding_energy_eV": {"r²SCAN+rVV10": -0.7, "rev-vdW-DF2": -0.5, "optB88-vdW": -0.82, "HSE06-D3(BJ)": -0.64, "spread": "0.32 eV (46%)"}, "vibrations": "estimated", "desorption": {"log10_prefactor_per_second_at_400_C": 16.5, "log10_rate_constant_per_second": {"r²SCAN+rVV10": [11.2, 12.4, 13.1], "rev-vdW-DF2": ["at once", "at once", "at once"], "optB88-vdW": [11.5, 12.4], "HSE06-D3(BJ)": [11.7, 12.8, "at once"]}}}, "fastest_reaction_by_r²SCAN+rVV10_at_400_C": {"equation": "N–H* + MoCl₅ → N–MoCl₄* + HCl", "sort": "exchange of its Cl with the face's N–H", "lengths_at_its_top_Å": {"N–H, parting": 1.54, "Mo–Cl, parting": 2.91, "Mo–N, forming": 2.07}, "barrier_eV": {"r²SCAN+rVV10": 2.05, "rev-vdW-DF2": 2.13, "optB88-vdW": 2.12, "HSE06-D3(BJ)": 2.17, "spread": "0.12 eV (6%)"}, "top_eV": {"r²SCAN+rVV10": 1.35, "rev-vdW-DF2": 1.63, "optB88-vdW": 1.29, "HSE06-D3(BJ)": 1.53, "spread": "0.34 eV (25%)"}, "reaction_energy_with_the_by_product_in_the_gas_eV": {"r²SCAN+rVV10": -0.15, "rev-vdW-DF2": 0.07, "optB88-vdW": -0.22, "HSE06-D3(BJ)": -0.2, "spread": "0.29 eV (193%)"}, "desorption_barrier_of_the_by_product_eV": {"r²SCAN+rVV10": 0.23, "rev-vdW-DF2": 0.19, "optB88-vdW": 0.24, "HSE06-D3(BJ)": 0.21, "spread": "0.05 eV (22%)"}, "vibrations": "from the clean face and estimated", "log10_prefactor_per_second_at_400_C": 10.7}, "log10_rate_of_the_fastest_reaction_per_site_per_second": {"r²SCAN+rVV10": [-15.7, -12.7, -10.7], "rev-vdW-DF2": [-17.0, -13.7, -11.5], "optB88-vdW": [-13.7, -11.1, -9.4], "HSE06-D3(BJ)": [-17.4, -14.0, -11.8], "spread": [3.7, 2.9, 2.4]}, "other_reactions": [{"equation": "[C₂F₃O₂]* + MoCl₅ → Cl* + [C₂F₃O₂]MoCl₄, where the inhibitor's group is in square brackets", "r²SCAN+rVV10": {"reaction_energy_with_the_by_product_in_the_gas_eV": 0.25}}]}}, "precursor_on_a_layer_with_one_molecule_missing": {"Mo(110)": {"note": "These take the layer as given, though r²SCAN+rVV10 doesn't show it to stay at 550 °C.", "cell": "1.54 nm², with 123 atoms in the slab and its layer, 2×2 k-points and a cutoff of 570 eV", "doubts": ["Some of these results are doubtful; see the notes after them."], "not_searched": ["No further reaction was searched, since in the learned potential the precursor reacts freely with the face itself."], "whole_molecule": {"held_by": "bonding of its Cl to the face's Mo and bonding of its Mo to the face's Mo", "shortest_distances_Å": {"its Cl to the face's Mo": 2.46}, "height_of_its_Mo_above_the_undisturbed_layer's_highest_heavy_atom_Å": -1.2, "bader_charge_of_the_bound_molecule_e": -1.06, "binding_energy_eV": {"r²SCAN+rVV10": -2.51, "rev-vdW-DF2": -1.78, "optB88-vdW": -1.78, "spread": "0.73 eV (29%)"}, "vibrations": "estimated", "desorption": {"log10_prefactor_per_second_at_400_C": 18.1, "log10_rate_constant_per_second": {"r²SCAN+rVV10": [-4.8, 0.3, 3.5], "rev-vdW-DF2": [2.3, 5.8, 8.0], "optB88-vdW": [2.2, 5.8, 8.0], "spread": [7.1, 5.5, 4.5]}}}, "fastest_reaction_by_r²SCAN+rVV10_at_400_C": {"equation": "MoCl₅ → its products* (Mo–Cl parted)", "doubts": ["Some of these results are doubtful; see the notes after them."], "sort": "the reaction of a pose as DFT relaxed it", "reaction_energy_eV": {"r²SCAN+rVV10": -2.41, "rev-vdW-DF2": -1.93, "optB88-vdW": -2.14, "spread": "0.48 eV (20%)"}, "vibrations": "estimated", "notes_on_the_results": {"doubts": ["No barrier was found on the path to its product. By r²SCAN+rVV10 at 400 °C its product mostly falls back, so its rate rests on the assumed further step, and would be higher if that is quicker.", "That nothing hinders its way from the gas is the learned potential's finding alone.", "Its product is a neutral MoCl₄ with no bond to the face or the layer, which could desorb. That wasn't calculated, so its rate isn't that of anything's staying, and leaves out any escape before that product falls back."]}}, "notes_on_the_results": {"doubts": ["The search moved inhibitors by up to 1.8 Å across the face, and the energies include that. No barrier to those moves was calculated, so the layer may block more than this shows."]}}, "Si₃N₄": {"cell": "1.16 nm², with 117 atoms in the slab and its layer, 1×1 k-points and a cutoff of 570 eV", "not_searched": ["The clean face's reaction MoCl₅ → MoCl₅*, with new covalent bonds wasn't searched here."], "whole_molecule": {"held_by": "bonding of its Mo to the face's N and hydrogen bonding of its Cl to the face's H", "shortest_distances_Å": {"its Cl to the face's H": 2.38, "its Mo to the face's N": 2.35}, "height_of_its_Mo_above_the_undisturbed_layer's_highest_heavy_atom_Å": -1.7, "bader_charge_of_the_bound_molecule_e": -0.12, "binding_energy_eV": {"r²SCAN+rVV10": -1.12, "rev-vdW-DF2": -0.88, "optB88-vdW": -1.21, "HSE06-D3(BJ)": -1.14, "spread": "0.33 eV (29%)"}, "vibrations": "estimated", "desorption": {"log10_prefactor_per_second_at_400_C": 18.1, "log10_rate_constant_per_second": {"r²SCAN+rVV10": [7.4, 9.8, 11.3], "rev-vdW-DF2": [9.6, 11.5, 12.7], "optB88-vdW": [6.5, 9.1, 10.7], "HSE06-D3(BJ)": [7.1, 9.6, 11.1], "spread": [3.1, 2.4, 2.0]}}}, "fastest_reaction_by_r²SCAN+rVV10_at_400_C": {"equation": "N–H* + MoCl₅ → N–MoCl₄* + HCl", "sort": "exchange of its Cl with the face's N–H", "lengths_at_its_top_Å": {"N–H, parting": 1.68, "Mo–Cl, parting": 2.72, "Mo–N, forming": 2.02}, "barrier_eV": {"r²SCAN+rVV10": 1.3, "rev-vdW-DF2": 1.26, "optB88-vdW": 1.28, "HSE06-D3(BJ)": 1.34, "spread": "0.08 eV (6%)"}, "top_eV": {"r²SCAN+rVV10": 0.18, "rev-vdW-DF2": 0.38, "optB88-vdW": 0.07, "HSE06-D3(BJ)": 0.2, "spread": "0.31 eV (172%)"}, "reaction_energy_with_the_by_product_in_the_gas_eV": {"r²SCAN+rVV10": 0.01, "rev-vdW-DF2": 0.17, "optB88-vdW": -0.08, "HSE06-D3(BJ)": -0.15, "spread": "0.32 eV"}, "desorption_barrier_of_the_by_product_eV": "The products lie under 0.1 eV higher apart than where the path ended, which may be a strained state.", "vibrations": "calculated and from the clean face and estimated", "log10_prefactor_per_second_at_400_C": 13.2}, "other_reactions": [{"equation": "[C₂F₃O₂]* + MoCl₅ → Cl* + [C₂F₃O₂]MoCl₄, where the inhibitor's group is in square brackets", "r²SCAN+rVV10": {"reaction_energy_with_the_by_product_in_the_gas_eV": 0.25}}]}}, "comparison": {"about": "These are calculated steps on ideal slabs, and no forecast of whether or where a film grows, even where the methods agree. A rule that we built on such steps called 22 of 50 published cases of selective deposition rightly (44%), where always saying “no selectivity” gets 25. What follows comes from the same states as the rates above. The precursor's uptake is how often an empty site gains it for at least a second. Where the bound molecule stays that long, every collision is assumed to count, less any that a calculated saddle before that state turns back. Otherwise it's the collisions times the chance of its likeliest reaction that leaves its central atom there. It has a range where a product can fall back or carry that atom off, or where the whole molecule, if it ignored its neighbours, would fill most sites but leaves within a second, as the further step that uses that state up takes a second or no time. Where r²SCAN+rVV10 has a by-product leave within that second, its calculated exit is the further step, and gives no range. By our own criterion the inhibitor stays where a lone molecule takes the layer's form within 100 s at 100 Pa, and then can't return to the gas within a second. A form that loses an H to a metal, or an acidic one to a bare metallic nitride's N or a metal's adsorbed O (whose hop to the metal is assumed), stays instead unless it's over 0.2 eV uphill in free energy, with that H adsorbed or gone as H₂ at 0.1 Pa, and always where we lack the H's energy. The layer is then taken to be complete, unless heat removes one of its molecules, or takes one over the top of a scission on a metal (other than a β hydrogen's), within a second, which may only thin it, and the precursor then has no rate. Nor has it where a form that wouldn't last crosses such a top, or loses one of two fragments other than H, sooner than it returns to the gas. Otherwise, where no form stays the surface is taken to be clean, though a few molecules may still break there, and where only another form does, whose layer wasn't calculated, the precursor has no rate. A layer is full by our own cut-off on what a further molecule gains, and a missing molecule's site is as it was before the inhibitor came. Further bonds, cross-links and reactions of a molecule's leftover ligands are left out, and only a few sorts of loss were searched. A form that has given off a by-product is assumed not to return, though on a hydroxylated oxide it might, by taking a neighbouring OH's proton.", "the_inhibitor's_fate": {"Mo(110)": {"note": "These leave out a possible way of decomposing, which wasn't searched.", "r²SCAN+rVV10": ["stays as fragments", "stays as fragments", "thins or decomposes"], "rev-vdW-DF2": ["stays as fragments", "stays as fragments", "thins or decomposes"], "optB88-vdW": ["stays as fragments", "stays as fragments", "thins or decomposes"]}, "Si₃N₄": {"r²SCAN+rVV10": ["stays", "stays", "stays"], "rev-vdW-DF2": ["stays", "stays", "stays"], "optB88-vdW": ["stays", "stays", "stays"], "HSE06-D3(BJ)": ["stays", "stays", "stays"], "ωB97M-V": ["stays", "stays", "stays"]}}, "log10_of_the_precursor's_uptake_on_Mo(110)_over_that_on_Si₃N₄": {"without the inhibitor": {"r²SCAN+rVV10": [0.0, 0.1, 0.5], "rev-vdW-DF2": [0.0, 0.5, "0.4 to 1.4"], "optB88-vdW": [0.0, 0.0]}}, "at_400_C": {"the inhibitor": "By r²SCAN+rVV10, on Mo(110) the inhibitor stays as fragments, and on Si₃N₄ it stays. On Mo(110) heat breaks up a better-held molecule of the layer in very roughly 10^1 s (C₂F₃O* → CF₃* + CO*, +1.4 eV), though its fragments lie so high, where its path ended, that they would nearly always rejoin. What that leaves can differ from the calculated gap. On Mo(110) the layer is of what a lone molecule went on to become (CF₃COOH → C₂OF₃* + O* + ½ H₂) after scission of its O–H bond, which might not happen in a crowd. On Mo(110) one more molecule would still lower the free energy, by about 0.5 eV, so a real layer may be denser, and may block better. On Mo(110) the layer may decompose far sooner than calculated, by a scission that wasn't searched. On Mo(110) no rate is given for the layer's loss by H₂. On Si₃N₄ one more molecule would still lower the free energy, by about 0.4 eV, so a real layer may be denser, and may block better. The film's own surface is like Mo(110), so in this model further doses of the inhibitor would fare on the film as they do there.", "without the inhibitor": "By r²SCAN+rVV10, on Mo(110) the precursor binds by 6.8 eV and stays, and is assumed to be taken up at every collision, which is an upper limit, as any barrier on its way in is left out. On Si₃N₄ the precursor is taken up by reacting (N–H* + MoCl₅ → N–MoCl₄* + HCl), at about 10^4 s⁻¹. On Si₃N₄ that uptake is an empty site's, but most sites hold the whole molecule, and so react at about 10^2 s⁻¹. Its calculated uptake is within tenfold on the two by all 3 methods. It's over 1 s⁻¹ on both by all 3 methods."}}, "run_times": {"about": "Measured hours of all the calculations that this pair draws on, most of which other records share. A card is a GPU.", "programs": ["dft", "dft", "PET-MAD-S 1.6.0", "simple-dftd3 1.7"], "r²SCAN+rVV10": {"core_hours": 1654.89}, "rev-vdW-DF2": {"core_hours": 252.41}, "optB88-vdW": {"core_hours": 243.24}, "HSE06-D3(BJ)": {"core_hours": 55.4, "card_hours": 0.2}, "ωB97M-V": {"core_hours": 9.55, "card_hours": 0.24}, "searches, and other runs": {"core_hours": 513.73, "card_hours": 0.28}}}